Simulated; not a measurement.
{"film": "hydrogenated amorphous silicon, with 10% H", "guest": "Sc", "charge": "+1", "method": "Plane-wave PAW DFT in our DFT code, at Γ, in fixed periodic cells with one added atom of the guest. Many starts were proposed by a learned potential, and r²SCAN found every structure here, with a cutoff of 330 eV, coarse grids and a held total spin. Energies are single points at those structures, with a free spin and the program's search for lower electronic states, in r²SCAN, r²SCAN+rVV10 and PBEsol at 570 eV, and in HSE06 and DD-PBE0 at 510 eV. (The cutoffs are smooth, and the program's warnings quote their upper ends, 10% higher.) Another method may prefer another site, spin or path than r²SCAN's. DD-PBE0 is PBE0 with 1/ε∞ of exact exchange, here 0.09. A full shell with a wide gap was tested for a magnetic state only in r²SCAN. There is no spin–orbit coupling, and no thermal or zero-point term. A cell's highest filled and lowest empty Kohn–Sham levels are given where they lie at the guest, shifted for its images, which can put them outside the gap.", "cells": "The film is modelled by 6 periodic cells, with no surface, which were chosen from 20 for a low energy, a wide gap and few dangling bonds. First learned NEP potentials quenched them from the melt at a median rate of about 20 K/ps and a chosen density, with springs against gas molecules, and the learned PET-MAD-S 1.6 annealed those. r²SCAN, in an earlier build of our DFT code, then aged each by keeping whichever of over 100 local disturbances lowered it, and r²SCAN+rVV10 relaxed it to zero stress. This record uses 3 of them.", "check_against_measurements": "This has only loose comparisons, with trap-limited diffusion in amorphous silicon without hydrogen. r²SCAN's barriers of Cu⁺, Ag⁺ and Li⁺ are 9%, 27% and 41% under those, and neutral Au's is 29% over. In the method's main check, which it missed, singly charged ions' barriers in SiO₂ and As₂Se₃ were about a quarter too low.", "known_errors": "Cells' barriers scatter by a median 21% of their mean. A missed chain leaves a barrier too high, and a missed site too low. Searched twice as hard from another seed, 11 barriers under 2.8 eV moved by a mean of 7% (37% at worst). Higher ones are usually too high: 11 moved by a mean of 12% (39% at worst), mostly downwards. The RPA, at r²SCAN's structures, differed from 113 full shells' barriers by a mean of 4%, and VASP's r²SCAN from 14 barriers by 1%. In cells four times as large, 9 barriers at charge +1 moved by a mean of 1.4%, and 3 other saddles weren't found again. Real films have rarer and deeper traps, and other defects, than a few small cells do.", "film_alone": {"atoms_in_a_cell": {"H": 12, "Si": 108}, "density_g_per_cm3": 2.16, "r²SCAN_permittivity_at_Γ_as_a_median_of_three_cells": {"static": 11.52, "optical": 11.04}, "gap_at_Γ_eV": {"r²SCAN": 1.27, "r²SCAN+rVV10": 1.26, "PBEsol": 1.04, "HSE06": 1.65, "DD-PBE0": 1.51}}, "definitions": "A cell's barrier is the highest top on the lowest chain of hops found that takes the guest from its lowest site to a site at least 10 Å away, and counts from the lowest site. The search, in r²SCAN, pulled the guest from the low sites in many directions, ran elastic bands between some of them, converged the saddles that mattered, and relaxed to both sides of each. The other methods were run only at the first site and r²SCAN's one or two highest tops, so they can miss their own highest. It's that atom's own barrier, with no field and no other defect. The charge is the whole cell's, and the barrier has no correction for its images. The film's strain energy is that of its atoms as they stand, with the guest taken away, over the untouched film. Its lasting change compares the last site with the first, each emptied and relaxed. Two of the film's atoms count as bonded up to 0.33 Å over their covalent radii's sum, unless both are Si, Ge, B or P and they share two or more N, O or C neighbours. A bond is listed as broken or made only if their distance also changes by over 0.5 Å, and a metal's contacts with metals, Si or Ge aren't listed.", "this_charge's_mean_energy_over_the_stablest_at_mid-gap_eV": {"r²SCAN": 0.0, "HSE06": 0.0}, "methods_spread_percent_of_r²SCAN's": 16, "methods_agree_on_the_cells'_order": true, "rates": {"about": "log₁₀ of the rate a second of such a move, from each method's mean barrier, with an assumed prefactor of 10¹³ a second, no field, and the film and the charge unchanged. An error of 0.2 eV is 1.5 powers of ten at 400 °C.", "100 °C": {"r²SCAN": -10.4, "r²SCAN+rVV10": -10.1, "PBEsol": -7.0, "HSE06": -10.6, "DD-PBE0": -9.0, "r²SCAN's_slowest_and_fastest_cells": [-17.1, -6.6]}, "400 °C": {"r²SCAN": 0.0, "r²SCAN+rVV10": 0.2, "PBEsol": 1.9, "HSE06": -0.1, "DD-PBE0": 0.8, "r²SCAN's_slowest_and_fastest_cells": [-3.7, 2.1]}}, "by_cell": {"cell 1": {"search": "122 pulls and 11 bands met 65 sites and 0 converged saddles, in 6,585 force calls, of which the last 4,385 gained little or nothing.", "r²SCAN": {"lowest_site": {"film's_bonds_changed": {"broken": {"Si–Si": 2}, "made": {"Si–Si": 1}}, "neighbours_Å": "Si 2.65, Si 2.73, Si 2.78, Si 2.78, Si 2.93, Si 3.00, Si 3.07, Si 3.16", "cell's_moment_μB": 0, "film's_strain_energy_eV": 1.18, "atoms_within_3.6_Å_of_the_guest_xyz": "Si -2.03 -1.14 1.27; Si -0.32 2.04 1.79; Si 1.80 0.94 1.89; Si -0.82 -0.98 -2.46; Si 0.93 -1.27 2.47; Si 0.97 -2.35 -1.59; Si 2.92 0.90 -0.31; Si 1.08 -2.88 0.72; Si -3.31 0.63 0.21; Si 2.93 -1.01 -1.77"}, "highest_top": {"distance_from_the_lowest_site_Å": 5.4, "film's_bonds_changed_since_then": {"broken": {"Si–Si": 1}, "made": {"Si–Si": 2}}, "neighbours_Å": "Si 2.43, Si 2.52, Si 2.58, Si 2.64, Si 2.72, Si 2.77, Si 2.80, Si 2.88, Si 3.00", "cell's_moment_μB": 0, "film's_strain_energy_eV": 2.28, "atoms_within_3.6_Å_of_the_guest_xyz": "Si 1.52 -0.64 -1.78; Si -2.02 -0.12 1.50; Si -0.73 2.08 1.34; Si 0.33 -2.56 -0.52; Si -0.18 -2.01 1.83; Si -0.31 2.53 -1.07; Si -0.41 0.77 -2.66; Si 2.67 1.07 -0.03; Si 1.55 1.64 1.98; Si -3.35 0.09 -0.54"}, "hops": [{"top_eV": 1.37, "top_is": "the highest point of a pull or a band, as no saddle converged", "neighbours_at_the_top_Å": "Si 2.46, Si 2.54, Si 2.80, Si 2.88, Si 2.98, Si 3.04, Si 3.12", "next_site_eV": 0.31, "neighbours_there_Å": "Si 2.54, Si 2.69, Si 2.69, Si 2.73, Si 2.77, Si 2.88, Si 2.89, Si 2.95, Si 3.14", "guest_moves_Å": 2.9, "film's_largest_move_Å": 1.3, "lesser_sites_passed": 1}, {"top_eV": 2.23, "top_is": "the highest point of a pull or a band, as no saddle converged", "neighbours_at_the_top_Å": "Si 2.43, Si 2.52, Si 2.58, Si 2.64, Si 2.72, Si 2.77, Si 2.80, Si 2.88, Si 3.00", "next_site_eV": 1.34, "neighbours_there_Å": "Si 2.49, Si 2.54, Si 2.58, Si 2.78, Si 2.87, Si 2.92, Si 3.03, Si 3.05, Si 3.12", "guest_moves_Å": 3.4, "film's_largest_move_Å": 1.3}, {"top_eV": 1.62, "top_is": "the highest point of a pull or a band, as no saddle converged", "neighbours_at_the_top_Å": "Si 2.51, Si 2.54, Si 2.67, Si 2.75, Si 2.81, Si 2.90, Si 3.13", "next_site_eV": 1.05, "neighbours_there_Å": "H 2.06, H 2.31, Si 2.73, Si 2.75, Si 2.77, Si 3.15", "guest_moves_Å": 2.2, "film's_largest_move_Å": 1.1}, {"top_eV": 1.53, "top_is": "the highest point of a pull or a band, as no saddle converged", "neighbours_at_the_top_Å": "H 2.06, H 2.48, H 2.56, Si 2.78, Si 2.81, Si 2.86, Si 2.89", "next_site_eV": 1.17, "neighbours_there_Å": "H 2.16, H 2.17, Si 2.63, Si 2.73, Si 2.76, Si 3.19, Si 3.24", "guest_moves_Å": 2.3, "film's_largest_move_Å": 0.3}, {"top_eV": 1.81, "top_is": "the highest point of a pull or a band, as no saddle converged", "neighbours_at_the_top_Å": "H 2.11, H 2.34, Si 2.79, Si 2.87, Si 2.97, Si 3.06, Si 3.10", "next_site_eV": 1.46, "neighbours_there_Å": "H 2.20, H 2.27, Si 2.75, Si 2.80, Si 2.95, Si 2.96, Si 3.20, Si 3.34", "guest_moves_Å": 1.9, "film's_largest_move_Å": 1.1}, {"top_eV": 1.74, "top_is": "the highest point of a pull or a band, as no saddle converged", "neighbours_at_the_top_Å": "Si 2.58, Si 2.68, Si 2.69, Si 2.70, Si 2.84, Si 2.93, Si 2.94, Si 3.18", "next_site_eV": 1.62, "neighbours_there_Å": "Si 2.56, Si 2.64, Si 2.67, Si 2.72, Si 2.73, Si 2.75, Si 2.80, Si 3.08, Si 3.12, Si 3.20", "guest_moves_Å": 1.6, "film's_largest_move_Å": 0.3}], "film's_bonds_changed_at_the_end": {"broken": {"Si–Si": 1}, "made": {"Si–Si": 2}}, "lasting_change_in_the_film_eV": -1.04}}, "cell 2": {"search": "123 pulls and 14 bands met 66 sites and 1 converged saddles, in 8,374 force calls, of which the last 4,733 gained little or nothing.", "r²SCAN": {"lowest_site": {"film's_bonds_changed": {"broken": {"Si–Si": 1}}, "neighbours_Å": "Si 2.50, Si 2.62, Si 2.76, Si 2.78, Si 2.81, Si 2.82, Si 2.96, Si 3.09, Si 3.26", "cell's_moment_μB": 0, "highest_filled_level": {"over_the_film's_valence_edge_eV": 0.01, "share_on_the_guest": 0.14}, "film's_strain_energy_eV": 1.12, "atoms_within_3.6_Å_of_the_guest_xyz": "Si -0.55 2.13 1.20; Si 2.04 0.56 1.55; Si -2.13 0.36 1.71; Si 2.25 1.47 -0.71; Si 1.51 -0.05 -2.38; Si -0.68 0.95 -2.56; Si -0.76 -1.55 2.41; Si -1.24 2.65 -1.01; Si -3.23 -0.13 -0.42; Si -2.24 -0.72 -2.52"}, "highest_top": {"distance_from_the_lowest_site_Å": 9.6, "film's_bonds_changed_since_then": {"broken": {"Si–Si": 1}, "made": {"Si–Si": 1}}, "neighbours_Å": "Si 2.61, Si 2.75, Si 2.78, Si 2.83, Si 2.88, Si 3.27, Si 3.27, Si 3.39", "cell's_moment_μB": 0, "lowest_empty_level": {"over_the_film's_valence_edge_eV": 0.6, "share_on_the_guest": 0.27}, "film's_strain_energy_eV": 1.8, "atoms_within_3.6_Å_of_the_guest_xyz": "Si -1.79 1.28 -1.39; Si 2.36 -1.18 0.77; Si 0.23 -2.68 0.68; Si 2.23 1.21 1.25; Si -0.80 2.76 0.12; Si 1.53 2.87 -0.28; Si 2.86 -0.51 -1.49; Si 1.17 -0.59 -3.13; Si -1.26 -2.97 -1.18; Si -1.32 2.15 2.38; Si -0.44 1.17 -3.24; Si -3.51 0.12 -0.45"}, "hops": [{"top_eV": 0.44, "top_is": "the highest point of a pull or a band, as no saddle converged", "neighbours_at_the_top_Å": "Si 2.48, Si 2.85, Si 2.86, Si 2.91, Si 2.91, Si 3.37", "next_site_eV": 0.03, "neighbours_there_Å": "Si 2.62, Si 2.66, Si 2.93, Si 2.95, Si 2.95, Si 3.04, Si 3.16, Si 3.28", "guest_moves_Å": 2.0, "film's_largest_move_Å": 0.6}, {"top_eV": 1.4, "top_is": "the highest point of a pull or a band, as no saddle converged", "neighbours_at_the_top_Å": "Si 2.54, Si 2.57, Si 2.62, Si 2.73, Si 2.83, Si 2.95", "next_site_eV": 0.37, "neighbours_there_Å": "Si 2.64, Si 2.70, Si 2.72, Si 2.73, Si 2.85, Si 2.90, Si 2.92, Si 2.92, Si 3.10, Si 3.11, Si 3.16", "guest_moves_Å": 2.8, "film's_largest_move_Å": 0.6}, {"top_eV": 1.12, "top_is": "the highest point of a pull or a band, as no saddle converged", "neighbours_at_the_top_Å": "Si 2.64, Si 2.73, Si 2.74, Si 2.75, Si 2.79, Si 2.81, Si 2.84", "next_site_eV": 0.61, "neighbours_there_Å": "Si 2.65, Si 2.68, Si 2.69, Si 2.72, Si 2.91, Si 2.96, Si 3.00", "guest_moves_Å": 3.6, "film's_largest_move_Å": 0.5, "lesser_sites_passed": 1}, {"top_eV": 1.32, "top_is": "the highest point of a pull or a band, as no saddle converged", "neighbours_at_the_top_Å": "Si 2.57, Si 2.62, Si 2.67, Si 2.75, Si 2.83, Si 2.87", "next_site_eV": 0.57, "neighbours_there_Å": "Si 2.63, Si 2.71, Si 2.78, Si 2.84, Si 2.86, Si 2.93, Si 3.09, Si 3.10", "guest_moves_Å": 4.4, "film's_largest_move_Å": 0.4}, {"top_eV": 1.42, "neighbours_at_the_top_Å": "Si 2.52, Si 2.63, Si 2.71, Si 2.81, Si 2.81, Si 2.94, Si 3.00", "next_site_eV": 0.61, "neighbours_there_Å": "Si 2.68, Si 2.77, Si 2.79, Si 2.80, Si 2.82, Si 2.87, Si 2.97, Si 2.99, Si 3.03", "guest_moves_Å": 4.7, "film's_largest_move_Å": 1.6, "lesser_sites_passed": 3}, {"top_eV": 1.5, "top_is": "the highest point of a pull or a band, as no saddle converged", "neighbours_at_the_top_Å": "Si 2.61, Si 2.75, Si 2.78, Si 2.83, Si 2.88, Si 3.27, Si 3.27, Si 3.39", "next_site_eV": 0.93, "neighbours_there_Å": "Si 2.51, Si 2.61, Si 2.67, Si 2.75, Si 2.80, Si 2.83, Si 2.84, Si 2.92, Si 2.97, Si 3.19", "guest_moves_Å": 2.3, "film's_largest_move_Å": 0.5}], "film's_bonds_changed_at_the_end": {"broken": {"Si–Si": 1}, "made": {"Si–Si": 1}}, "lasting_change_in_the_film_eV": 0.0}}, "cell 3": {"search": "6 paths that a learned potential proposed, 209 pulls (40 of them drawing together atoms of the film that had lost a bond) and 16 bands met 151 sites and 2 converged saddles, in 21,011 force calls, of which the last 5,035 gained little or nothing.", "r²SCAN": {"lowest_site": {"film's_bonds_changed": {"broken": {"Si–H": 1, "Si–Si": 6}, "made": {"Si–H": 1, "Si–Si": 5}}, "neighbours_Å": "H 2.15, Si 2.54, Si 2.82, Si 2.84, Si 2.88, Si 3.15, Si 3.29", "cell's_moment_μB": 0, "film's_strain_energy_eV": -0.03, "atoms_within_3.6_Å_of_the_guest_xyz": "H -2.12 -0.23 0.21; Si 1.34 -2.04 -0.68; Si -2.25 0.31 -1.28; Si 0.84 2.68 -0.13; Si 0.15 1.83 2.17; Si 1.26 -0.44 -2.56; Si 0.60 1.88 -2.46; Si -0.29 -0.37 3.26; Si 3.14 -1.09 0.62"}, "highest_top": {"distance_from_the_lowest_site_Å": 10.1, "film's_bonds_changed_since_then": {"broken": {"Si–H": 1, "Si–Si": 1}, "made": {"Si–Si": 2}}, "neighbours_Å": "H 1.76, H 2.03, H 2.34, Si 2.45, Si 2.88, Si 2.92, Si 3.13", "cell's_moment_μB": 0, "film's_strain_energy_eV": 1.18}, "hops": [{"top_eV": 1.12, "top_is": "the highest point of a pull or a band, as no saddle converged", "neighbours_at_the_top_Å": "H 2.16, Si 2.64, Si 2.66, Si 2.68, Si 2.88, Si 3.16", "next_site_eV": 0.51, "neighbours_there_Å": "H 2.24, Si 2.54, Si 2.76, Si 2.79, Si 2.91, Si 2.99, Si 3.02", "guest_moves_Å": 0.7, "film's_largest_move_Å": 1.1, "lesser_sites_passed": 1}, {"top_eV": 1.34, "top_is": "the highest point of a pull or a band, as no saddle converged", "neighbours_at_the_top_Å": "H 1.91, Si 2.52, Si 2.54, Si 2.54, Si 3.07, Si 3.24", "next_site_eV": 0.34, "neighbours_there_Å": "H 1.95, Si 2.54, Si 2.55, Si 2.71, Si 2.72, Si 2.77, Si 2.82, Si 2.86, Si 2.99", "guest_moves_Å": 4.0, "film's_largest_move_Å": 2.5, "lesser_sites_passed": 1}, {"top_eV": 1.39, "top_is": "the highest point of a pull or a band, as no saddle converged", "neighbours_at_the_top_Å": "H 1.93, H 2.02, Si 2.61, Si 2.77, Si 2.77, Si 2.80, Si 2.85, Si 2.86, Si 3.29", "next_site_eV": 0.62, "neighbours_there_Å": "H 1.97, H 2.04, H 2.19, Si 2.55, Si 2.64, Si 2.76, Si 2.97, Si 3.10", "guest_moves_Å": 2.3, "film's_largest_move_Å": 2.2, "lesser_sites_passed": 1}, {"top_eV": 1.17, "top_is": "the highest point of a pull or a band, as no saddle converged", "neighbours_at_the_top_Å": "H 1.93, H 2.01, H 2.39, Si 2.82, Si 2.84, Si 2.92, Si 2.96, Si 3.14", "next_site_eV": 0.67, "neighbours_there_Å": "H 2.05, H 2.08, H 2.30, Si 2.67, Si 2.98, Si 3.17, Si 3.40", "guest_moves_Å": 1.8, "film's_largest_move_Å": 1.2}, {"top_eV": 1.3, "top_is": "the highest point of a pull or a band, as no saddle converged", "neighbours_at_the_top_Å": "H 2.03, H 2.59, Si 2.60, Si 2.61, Si 3.16, Si 3.17", "next_site_eV": 0.2, "neighbours_there_Å": "H 1.89, H 1.98, H 2.00, H 2.26, Si 2.73, Si 3.09, Si 3.14, Si 3.18", "guest_moves_Å": 2.8, "film's_largest_move_Å": 1.9, "lesser_sites_passed": 2}, {"top_is": "the highest point of a pull or a band, as no saddle converged", "neighbours_at_the_top_Å": "H 1.76, H 2.03, H 2.34, Si 2.45, Si 2.88, Si 2.92, Si 3.13", "next_site_eV": 1.03, "neighbours_there_Å": "H 1.81, H 2.08, H 2.35, Si 2.50, Si 2.94, Si 3.01", "guest_moves_Å": 3.6, "film's_largest_move_Å": 2.2, "lesser_sites_passed": 2}], "film's_bonds_changed_at_the_end": {"broken": {"Si–H": 1, "Si–Si": 1}, "made": {"Si–H": 1, "Si–Si": 2}}, "lasting_change_in_the_film_eV": -0.63}}}, "doubts": ["Some of these results are doubtful; see the notes after them."], "notes_on_the_results": {"doubts": ["The highest top in cell 1 is the highest point of a pull or a band, as no saddle converged, so it's rough, and more often too high than too low.", "The highest top in cell 2 is the highest point of a pull or a band, as no saddle converged, so it's rough, and more often too high than too low.", "The highest top in cell 3 is the highest point of a pull or a band, as no saddle converged, so it's rough."]}, "run_times": ["further relaxations at one charge, in r²SCAN at the searches' cutoff, in our DFT code, 3 runs (121 atoms): 150 to 163 s each on one H100.", "a stretch of the search for hops, in r²SCAN at the searches' cutoff, in our DFT code, 4 runs (121 atoms): 387 to 1,454 s each on one H100.", "bands that could complete a lower chain, in r²SCAN at the searches' cutoff, in our DFT code, 2 runs (121 atoms): 44 to 47 s each on one H100.", "single points in r²SCAN, with the search for lower states, in our DFT code, 11 runs (120 to 121 atoms): 182 to 1,268 s each on 8 vCPUs (AMD EPYC 9755).", "single points in r²SCAN, then r²SCAN+rVV10, then PBEsol, with the search for lower states, in our DFT code, 8 runs (121 atoms): 321 to 560 s each on 8 vCPUs (AMD EPYC 9755).", "single points in HSE06, then DD-PBE0, with the search for lower states, in our DFT code, 8 runs (121 atoms): 27 to 43 s each on one H100.", "relaxations of the film with the guest taken out, in r²SCAN at the searches' cutoff, in our DFT code, 3 runs (120 atoms): 1,468 to 2,187 s each on 4 vCPUs (AMD EPYC 9755).", "searches for saddles and their ends with a learned potential, and not DFT, 2 runs (121 atoms): 419 to 476 s each on one shared H100.", "saddles from proposed paths, in r²SCAN at the searches' cutoff, in our DFT code (121 atoms): 601 s on one H100."]}